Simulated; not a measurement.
{"formula": "Tl2In2SnCl6", "space_group": "C2/m", "property": "Bader charges", "method": {"name": "r²SCAN+rVV10, with Bader's analysis of the density", "program": "our DFT code", "known_error": "In our tests on over 100 crystals, our DFT code's and VASP's mean charges of an element differed by 0.01 e in the median, and by about 0.3 e at most, in perchlorates, where our DFT code's match a calculation with all the electrons."}, "notes": ["A Bader charge is not an oxidation state: in a salt it's usually smaller, and in an alloy it also counts how the atoms share the space.", "Our own script averages the atoms' charges, and gives any maximum of the density on a bond between two like atoms of a non-metal or metalloid to those atoms.", "The values leave out spin–orbit coupling.", "The remaining notes are on the crystal's structure and ground state.", "Without spin–orbit coupling, the gap in r²SCAN+rVV10 of a halide of Tl or Pb is typically about 10% too narrow."], "structure": {"cell": {"a": 8.128, "b": 11.934, "c": 7.615, "beta": 103.86}, "sites": [["Tl", "4g", 0, 0.1968, 0], ["In", "4h", 0, 0.3591, 0.5], ["Sn", "2c", 0, 0, 0.5], ["Cl", "4i", 0.1832, 0, 0.2227], ["Cl", "8j", 0.2084, 0.1704, 0.6997]], "relaxed_in": "r²SCAN+rVV10", "starting_structure": "a calculated one from the Alexandria database"}, "values": {"mean_charges_e": {"Tl": 0.74, "In": 0.77, "Sn": 1.33, "Cl": -0.72}, "mean_basin_volumes_Å3": {"Tl": 32.4, "In": 29.5, "Sn": 22.1, "Cl": 32.2}}, "ground_state": {"method": "r²SCAN+rVV10", "program": "our DFT code", "energy_above_hull_meV_per_atom": 110, "magnetic_order": "none"}, "notes_on_the_results": {"notes": ["The basins leave out 5% of the cell, where the density is under 0.001 electrons per bohr³."]}, "run_times": {"this_property": ["Our DFT code, r²SCAN+rVV10 single point with Bader charges (11 atoms, 5×5×5 k-mesh): 12 s on 16 vCPUs (Intel Xeon)."]}}